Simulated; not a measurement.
{"formula": "CsHoSiS4", "space_group": "P2_12_12_1", "property": "relaxed structure and formation energy", "method": {"name": "r²SCAN+rVV10", "program": "our DFT code", "known_error": "On compounds with a large volume per atom in our tests, it missed measured formation enthalpies by 0.06 eV per atom and volumes by 1.7% on average. Its competing phases and elements may have used any of our builds. Put on one zero, their energies agreed within 0.13 meV per atom in nine of ten, but about one magnetic run in fifty ended in another state."}, "notes": ["A learned potential took the relaxation's first steps, and DFT finished it. No distortion of lower symmetry was looked for, except any that an order of spins or orbitals brings, so the crystal may be unstable against one.", "The hull is built from a list of measured and predicted phases of these elements, in the same method. Most of those were relaxed by a learned potential and then loosely by DFT, which in a few left the potential's cell as it was.", "A label such as S1 counts that element's sites, in the structure's order.", "Ho is calculated as trivalent, with its 4f electrons held in the core, so their moment and levels are left out. Its PAW file is pslibrary's, regenerated with an added f projector that was set by agreement with VASP.", "Holding 4f in the core leaves false steps in formation energy from one lanthanide to the next. The energy above the hull mostly cancels these steps. A frozen 4f shell overstates the lanthanides' contraction. In our r²SCAN tests against measured cells, insulators' volumes were typically 2% too large with Pr or Nd and 1 to 2% too small with Dy to Tm, against 0.5% too large with Y, La or Lu.", "The gap in r²SCAN+rVV10 is usually too narrow, but the 4f levels that are left out, above all Pr's and Tb's, can really lie inside a wide gap, and make the real one narrower still."], "structure": {"cell": {"a": 6.283, "b": 6.644, "c": 17.547}, "sites": [["Cs", "4a", -0.0002, 0.0101, 0.0311], ["Ho", "4a", 0.2076, 0.5183, 0.7281], ["Si", "4a", 0.2099, 0.0202, 0.3328], ["S", "4a", 0.0564, 0.5154, 0.0952], ["S", "4a", 0.0648, 0.7469, 0.8533], ["S", "4a", 0.1029, 0.246, 0.8443], ["S", "4a", 0.1072, 0.0756, 0.2198]], "relaxed_in": "r²SCAN+rVV10", "before_relaxation": {"source": "a measured one from the Crystallography Open Database", "space_group": "P2_12_12_1", "cell": {"a": 6.327, "b": 6.657, "c": 17.671}, "sites": [["Cs", "4a", 0.0035, 0.0082, 0.0317], ["Ho", "4a", 0.2081, 0.5192, 0.7282], ["Si", "4a", 0.2097, 0.0179, 0.3328], ["S", "4a", 0.0551, 0.513, 0.0958], ["S", "4a", 0.0679, 0.749, 0.8532], ["S", "4a", 0.1017, 0.2462, 0.8445], ["S", "4a", 0.1086, 0.0725, 0.2201]]}}, "values": {"formation_energy_eV_per_atom": -1.689, "energy_above_hull_meV_per_atom": 0, "band_gap_eV": 3.28, "gap_is_direct": false, "least_direct_gap_eV": 3.31, "density_g_per_cm3": 4.12, "volume_Å3_per_atom": 26.16, "magnetic_order_without_4f_moments": "none", "dimensions_of_bonding": 3, "is_polar": false, "nearest_neighbours_Å": {"Si–S": 2.1, "Ho–S": 2.74, "Cs–S": 3.41}, "neighbours": {"Cs": "9 S at 3.41 to 4.14 Å and 1 Si at 3.93 Å [1 more S at 4.43 Å]", "Ho": "7 S at 2.74 to 2.94 Å", "Si": "4 S (1 at 2.10, 1 at 2.12 and 2 at 2.13 Å) [SiS₄ tetrahedron, angles 103 to 116°]", "S1": "1 Si at 2.10 Å, 1 Ho at 2.77 Å and 4 Cs (1 at 3.49, 2 at 3.56 and 1 at 4.14 Å)", "S2 and S3": "1 Si at 2.13 Å, 2 Ho at 2.78 to 2.87 Å and 2 Cs at 3.60 to 3.81 Å", "S4": "1 Si at 2.12 Å, 2 Ho at 2.74 and 2.94 Å and 1 Cs at 3.41 Å"}, "shortest_distances_of_other_pairs_Å": {"Ho–Si": 3.31}, "lowest_mixture_of_other_formulas": [{"formula": "Cs2Si2S5", "space_group": "C2/c", "share_of_atoms": 0.643, "formation_energy_eV_per_atom": -1.208, "structure_is_by_analogy": true}, {"formula": "Ho2S3", "space_group": "Pnma", "share_of_atoms": 0.357, "formation_energy_eV_per_atom": -2.435, "structure_is_from": "the Materials Project"}], "energy_above_that_mixture_meV_per_atom": -43}, "measured": ["Measured at an unlisted temperature: a = 6.327 Å, b = 6.657 Å and c = 17.671 Å (Hartenbach and Schleid, Zeitschrift für anorganische und allgemeine Chemie 629, 394, 2003; COD 1535052). The relaxed volume is 1.6% smaller. In the measured cell, the relaxed fractional coordinates put every atom within 0.03 Å of its measured place.", "Measured on CsHoSiS4 (orthorhombic): density 4.053 g/cm³ (X-ray density).", "Measured: volume 26.58 Å³/atom (diffraction)."], "notes_on_the_results": {"notes": ["Through its 7 S, Ho shares edges with 2 Ho and 3 Si, and corners with 2 Ho and 1 Si. Through its 4 S, Si shares edges with 3 Ho, and a corner with 1 Ho. That count leaves out Cs.", "The formation energy is relative to bcc Cs, hcp Ho (taken without spin, though weak 5d moments would lower that metal by about 20 meV per atom in r²SCAN with 4f frozen), diamond Si and orthorhombic S₈.", "An estimate puts this formula's other structure higher. It rests on a stored DFT result in our DFT code's r²SCAN, shifted by a fit to the scale of our DFT code's r²SCAN+rVV10. Only the shift depends on a structure that a learned potential relaxed. The nearest is in space group Pnma, and is estimated to lie about 10 meV per atom higher.", "The relaxed crystal is itself among the listed phases, one from the Materials Project, and the Materials Project or the COD lists a sample in its space group.", "No moments survive from a start with parallel spins.", "The band gap is indirect, from a point near k = (0.33, 0, 0) to the zone-boundary point k = (0.5, 0, 0.5). At their nearest, the two edges' k-points lie 0.24 Å⁻¹ apart. The least direct gap lies at a point near k = (0.44, 0, 0). Here k is in the reciprocal axes of the conventional cell."]}, "run_times": {"relaxation_and_ground_state": ["The learned potential PET-OMat, first guess at the structure, which DFT may not use (28 atoms): 10 s on 4 vCPUs (AMD EPYC).", "Our DFT code, r²SCAN+rVV10 single point, 2 runs (28 atoms): 17 s (12 k-points, spin-polarised) and 26 s (60 k-points) on 16 vCPUs (AMD EPYC).", "Our DFT code, r²SCAN+rVV10 relaxation (28 atoms, 12 k-points, 6 steps): 25 s on 16 vCPUs (AMD EPYC).", "Our DFT code, r²SCAN+rVV10 single point with band energies, 3 runs (28 atoms, 12 k-points): from 18 s (bands at 14 k-points) to 51 s (bands at 36 k-points) on 16 vCPUs, summing to 89 s.", "Together these used 43 vCPU-minutes."]}}